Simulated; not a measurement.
{"formula": "LiAgPbBr4", "space_group": "Imma", "property": "band gap", "method": {"name": "HSE06, without phonons or spin–orbit coupling, but for the values that name the coupling", "program": "dft", "known_error": "In our tests on ten halides of Tl or Pb, HSE06 without spin–orbit coupling missed the measured gap by 0.3 eV on average, either way."}, "notes": ["HSE06's band edges were sought on its k-mesh, at points where the ground state's bands lie at or near their edges, and where its own levels pointed to a narrower gap. So a place that symmetry doesn't fix is usually taken from those bands, and is only rough.", "The change that spin–orbit coupling makes to the gap is from HSE06 made self-consistent with it.", "In our tests on five halides of Tl or Pb, HSE06's gap with the coupling was 0.4 to 1.0 eV narrower than the measured one.", "Coordinates of k are in the reciprocal axes of the conventional cell."], "values": {"band_gap_eV": 3.77, "gap_type": "indirect", "valence_top_at": "near k = (0, 0.2, 1)", "conduction_bottom_at": "zone-boundary point k = (0.5, 0, 0.5)", "least_direct_gap_eV": 3.91, "least_direct_gap_at": "zone-boundary point k = (0.5, 0, 0.5)", "band_gap_with_spin_orbit_eV": 3.32, "least_direct_gap_with_spin_orbit_eV": 3.45}, "structure": {"cell": {"a": 8.099, "b": 8.626, "c": 11.692}, "sites": [["Li", "4c", 0.25, 0.25, 0.25], ["Ag", "4e", 0, 0.25, 0.6621], ["Pb", "4a", 0, 0, 0], ["Br", "8h", 0, 0.0338, 0.2553], ["Br", "8i", 0.2407, 0.25, 0.4923]], "relaxed_in": "r²SCAN+rVV10", "starting_structure": "a calculated one from the Alexandria database"}, "ground_state": {"method": "r²SCAN+rVV10", "program": "dft", "energy_above_hull_meV_per_atom": 46, "band_gap_eV": 3.19, "band_gap_with_spin_orbit_eV": 2.76, "magnetic_order": "none"}, "run_times": {"this_property": ["HSE06 single point with band energies, 2 runs (14 atoms): 14 s (2×2×2 k-mesh, bands at 2 k-points) and 19 s (16 k-points, bands at 4 k-points) on 16 vCPUs (Intel Xeon).", "HSE06+SOC single point with band energies (14 atoms, 2×2×2 k-mesh, bands at 2 k-points): 65 s on 16 vCPUs (Intel Xeon).", "Together these used 26 vCPU-minutes."]}}